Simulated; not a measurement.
{"formula": "Hf2Pd2AlBi", "space_group": "I-42d", "property": "relaxed structure and formation energy", "method": {"name": "r²SCAN", "program": "dft", "known_error": "On alloys and other crystals with few anions or none in our tests, it missed measured formation enthalpies by 0.05 eV per atom and volumes by 1.5% on average. Its competing phases and elements may have used one too. Put on one zero, their energies agreed within 0.13 meV per atom in nine of ten, but about one magnetic run in fifty ended in another state."}, "notes": ["A learned potential took the relaxation's first steps, and DFT finished it. No distortion of lower symmetry was looked for, except any that an order of spins or orbitals brings, so the crystal may be unstable against one.", "The values with spin–orbit coupling rest on a further run, with no atom moved. All the others leave it out. In our tests on four compounds of Pb, formation energies lay 0.12 eV per atom below measured enthalpies on average without the coupling, and 0.03 below with it.", "The hull is built from a list of measured and predicted phases of these elements, in the same method. Most of those were relaxed by a learned potential and then loosely by DFT, which in a few left the potential's cell as it was.", "In our tests the cohesive energies of 22 transition metals missed by 0.4 eV per atom on average, and a compound carries its elements' errors in proportion.", "Without spin–orbit coupling, which lowers free atoms of Tl, Pb, Bi and Po, the cohesive energy is too high.", "Our list of phases has no other structure of this formula, so none was compared.", "Without spin–orbit coupling, the gap in r²SCAN of a compound of Pb, Bi or Po can be far wider than the real one, as it is in PbTe and Bi₂Te₃."], "caution": "Some of these results are doubtful; see the notes after them.", "structure": {"cell": {"a": 6.312, "c": 12.596}, "sites": [["Hf", "8c", 0, 0, 0.2441], ["Pd", "8d", 0.2341, 0.25, 0.125], ["Al", "4a", 0, 0, 0], ["Bi", "4b", 0, 0, 0.5]], "relaxed_in": "r²SCAN", "before_relaxation": {"source": "a calculated one from the Open Quantum Materials Database", "space_group": "I-42d", "cell": {"a": 6.32, "c": 12.619}, "sites": [["Hf", "8c", 0, 0, 0.245], ["Pd", "8d", 0.2329, 0.25, 0.125], ["Al", "4a", 0, 0, 0], ["Bi", "4b", 0, 0, 0.5]]}}, "values": {"formation_energy_eV_per_atom": -0.626, "energy_above_hull_meV_per_atom": 16, "cohesive_energy_eV_per_atom": 5.09, "band_gap_eV": 0.47, "gap_is_direct": true, "least_direct_gap_eV": 0.47, "density_g_per_cm3": 10.66, "volume_Å3_per_atom": 20.91, "magnetic_order": "none", "formation_energy_with_spin_orbit_eV_per_atom": -0.604, "band_gap_with_spin_orbit_eV": 0.46, "least_direct_gap_with_spin_orbit_eV": 0.46, "dimensions_of_bonding": 3, "is_polar": false, "nearest_neighbours_Å": {"Hf–Pd": 2.63, "Pd–Al": 2.67, "Pd–Bi": 2.79}, "neighbours": {"Hf": "4 Pd (2 at 2.63 and 2 at 2.83 Å), 3 Al (1 at 3.07 and 2 at 3.16 Å) and 3 Bi (2 at 3.16 and 1 at 3.22 Å)", "Pd": "4 Hf (2 at 2.63 and 2 at 2.83 Å), 2 Al at 2.67 Å and 2 Bi at 2.79 Å", "Al": "4 Pd at 2.67 Å and 6 Hf (2 at 3.07 and 4 at 3.16 Å)", "Bi": "4 Pd at 2.79 Å and 6 Hf (4 at 3.16 and 2 at 3.22 Å)"}, "lowest_mixture_of_other_formulas": [{"formula": "Pd2HfAl", "space_group": "Fm-3m", "share_of_atoms": 0.444, "formation_energy_eV_per_atom": -0.834, "structure_is_from": "the Materials Project"}, {"formula": "Hf8Bi9", "space_group": "P4/nmm", "share_of_atoms": 0.315, "formation_energy_eV_per_atom": -0.245, "structure_is_by_analogy": true}, {"formula": "HfPdAl", "space_group": "P-62c", "share_of_atoms": 0.167, "formation_energy_eV_per_atom": -0.77, "structure_is_by_analogy": true}, {"formula": "HfPd3", "space_group": "P6_3/mmc", "share_of_atoms": 0.074, "formation_energy_eV_per_atom": -0.881, "structure_is_from": "the Materials Project"}], "energy_above_that_mixture_meV_per_atom": 16}, "notes_on_the_results": {"notes": ["With a gap as narrow as this crystal's, r²SCAN can put the wrong valley lowest, as it does in Ge.", "The formation energy is relative to hcp Hf, fcc Pd (ferromagnetic in r²SCAN, unlike the real metal; the moments lower it by about 10 meV per atom), fcc Al and rhombohedral Bi.", "No moments survive from a start with parallel spins.", "The band gap is direct, at Γ.", "Spin–orbit coupling changes the gap little, and narrows the direct gaps little on average, so the bands are taken not to be inverted by it."]}, "run_times": {"relaxation_and_ground_state": ["The learned potential PET-MAD, first guess at the structure, which DFT may not use (12 atoms): 12 s on 4 vCPUs (AMD EPYC).", "r²SCAN single point, 4 runs (12 atoms): from 13 s (147 k-points) to 19 s (36 k-points, spin-polarised) on 4 vCPUs (AMD EPYC), summing to 62 s.", "r²SCAN relaxation (12 atoms, 75 k-points, 5 steps): 27 s on 4 vCPUs (AMD EPYC).", "r²SCAN single point with band energies, 3 runs (12 atoms, 5×5×5 k-mesh): from 19 s (bands at 10 k-points) to 40 s (bands at 61 k-points) on 4 vCPUs (AMD EPYC), summing to 84 s.", "r²SCAN+SOC single point with band energies, 2 runs (12 atoms, 75 k-points): 24 s (bands at 9 k-points) and 33 s (with a search for the band edges over many further k-points) on 16 vCPUs (AMD EPYC).", "Together these used 28 vCPU-minutes."]}}